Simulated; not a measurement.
{"formula": "HfZr2Pd4Sb4", "space_group": "I-42m", "property": "elastic stiffness", "method": {"name": "r²SCAN, from the stresses under strains of about 1% with the atoms relaxed, at 0 K", "program": "dft", "known_error": "In our tests of r²SCAN on semiconductors and insulators without moments, the bulk modulus was typically 6% from the measured one (167 crystals), and the shear modulus 4%, mostly too high (57)."}, "notes": ["The constants are the independent ones, in Voigt's notation, with x along a and y in the plane of a and b.", "The first three moduli are a polycrystal's, as Hill's means of Reuss's and Voigt's bounds, and they give the sound speeds and the Debye temperature. The hydrostatic bulk modulus is a single crystal's, in the limit of zero pressure. The minimum conductivity is Cahill's estimate of what vibrations alone would carry in the same solid fully disordered, at high temperature, and isn't the crystal's.", "An elastically stable crystal can still have unstable vibrations.", "The values leave out spin–orbit coupling."], "caution": "The crystal's structure or ground state is in some doubt; see the notes after the results.", "structure": {"cell": {"a": 6.337, "c": 12.507}, "sites": [["Hf", "2a", 0, 0, 0], ["Zr", "4d", 0, 0.5, 0.25], ["Pd", "8i", 0.2389, 0.2389, 0.128], ["Sb", "4c", 0, 0.5, 0], ["Sb", "4e", 0, 0, 0.2605]], "relaxed_in": "r²SCAN", "starting_structure": "a calculated one from the Open Quantum Materials Database"}, "values": {"bulk_modulus_GPa": 112, "shear_modulus_GPa": 45.9, "young_modulus_GPa": 121, "poisson_ratio": 0.32, "elastically_stable": true, "elastic_constants_GPa": {"C11": 161, "C12": 88.9, "C13": 87.6, "C33": 161, "C44": 51.2, "C66": 58.6}, "density_g_per_cm3": 8.42, "hydrostatic_bulk_modulus_GPa": 112, "bulk_modulus_bounds_GPa": [112, 112], "shear_modulus_bounds_GPa": [45.0, 46.8], "universal_anisotropy_index": 0.19, "bulk_over_shear_modulus": 2.45, "young_moduli_along_x_y_z_GPa": [98.2, 98.2, 99.4], "linear_compressibilities_along_x_y_z_per_TPa": [2.95, 2.95, 3.01], "longitudinal_sound_speed_km_per_s": 4.54, "transverse_sound_speed_km_per_s": 2.33, "mean_sound_speed_km_per_s": 2.61, "debye_temperature_K": 274, "minimum_lattice_thermal_conductivity_W_per_m_K": 0.64}, "ground_state": {"method": "r²SCAN", "program": "dft", "energy_above_hull_meV_per_atom": 0, "magnetic_order": "none"}, "notes_on_the_results": {"notes": ["The remaining notes are on the crystal's structure and ground state.", "Without spin–orbit coupling, a narrow gap in r²SCAN of a compound of Sb, Te, Hg or Tl can be too wide as well as too narrow."]}, "run_times": {"this_property": ["r²SCAN relaxation in a fixed cell for the elastic constants, 5 runs (11 atoms, 200 k-points): from 19 s (3 steps) to 69 s (4 steps) on 16 vCPUs (AMD EPYC), summing to 3.9 min."]}}